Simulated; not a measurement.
{"formula": "LuMoO4", "space_group": "C2/c", "property": "a calculation that gave no result", "of": {"calculation": "a search for hops corrected by DFT", "settings": {"ion": "O", "by": "vacancy", "directions": 3}}, "method": {"name": "a search for hops corrected by DFT, for the crystal as relaxed in r²SCAN+U (U = 2.7 eV on Mo)", "program": "UPET 0.3.1, and the DFT code"}, "notes": ["The remaining notes are on the crystal's structure and ground state.", "The gap in r²SCAN+U may be too narrow, but a U on Mo or W can also open a gap in a crystal that is really a metal.", "r²SCAN+U can choose the wrong magnetic order, or give one to a crystal that really has none.", "A U can give moments to a compound with one d electron that really has none, as it does the metal SrVO₃, and VO₂, whose ions really pair."], "caution": "Some of these results are doubtful; see the notes after them.", "structure": {"cell": {"a": 6.89, "b": 10.843, "c": 5.028, "beta": 131.41}, "sites": [["Lu", "4e", 0, 0.1317, 0.25], ["Mo", "4e", 0, 0.6018, 0.25], ["O", "8f", 0.1508, 0.2924, 0.6428], ["O", "8f", 0.2458, 0.4664, 0.2129]], "relaxed_in": "r²SCAN+U (U = 2.7 eV on Mo)", "starting_structure": "a calculated one from the Alexandria database"}, "ground_state": {"method": "r²SCAN+U", "program": "dft", "energy_above_hull_meV_per_atom": 0, "magnetic_order": "antiferromagnetic"}, "notes_on_the_results": {"notes": ["Those differ slightly, which adds to the error of any difference between the runs, and can by itself fail a check.", "No barrier is given for O by vacancies in all three directions, since DFT didn't settle the saddle in 10 steps from the learned potential's structure. The search ran in the learned potential PET-OMat, in a supercell of 96 atoms that repeats every 10.1 Å, with the crystal's lattice held. The vacancy is made by removing O²⁻, against a uniform background charge. As the potential relaxes it in this supercell, without DFT, the vacancy is lowest at O1. It is 0.16 eV higher at O2. In r²SCAN+U, O1 is the lowest, and O2 is 0.03 eV higher. Energies are counted from the vacancy's lowest form, and the potential's values, in the same supercell, are in brackets. Those values and all of the potential's other figures below come from structures that the potential relaxed and DFT didn't. The vacancy's hops calculated in r²SCAN+U are one from O1 to O1, of 2.75 Å, with its saddle at 0.79 eV (0.66); one from O1 to O2, of 2.87 Å, at 1.05 eV (0.74); one from O2 to O2, of 2.62 Å in the bc plane, at 2.18 eV (0.61). DFT's steps broke off before they had settled the saddle at 2.18 eV, so that energy is only the last step's, and is no result. The potential's own energies, on structures that it relaxed and DFT didn't, give 0.74 eV in this supercell. DFT has no energy for the saddle that limits the path, so none of its figures counts as a value. In the supercell the potential has 0.61 eV for the saddle that limits its own easiest path, and on the same structures, with no atom moved, a second potential, MACE-MPA-0, has 0.53 eV.", "The remaining notes are on the crystal's structure and ground state.", "A U works against bonds between atoms of Mo or W, and favours moments in their place. In this crystal, atoms of Mo or W have moments, and their polyhedra share edges or faces. Not all such neighbours really bond. But if these do, their moments, their couplings and the gap may be false, and a form with shorter bonds may be more stable. An oxide may also seem much more stable than it is: of 36 with such moments, the U lowered the energy above the hull in 28, and by over 100 meV per atom in 11."]}, "run_times": {"this_calculation": ["The learned potential PET-OMat, relaxations and nudged elastic bands for a vacancy's hops, then single points of the smaller cell in MACE-MPA-0 (95 atoms, at least 9 paths, minima and saddles relaxed again with 191 atoms): 14 min on 16 vCPUs (AMD EPYC).", "The learned potential PET-OMat, finite-difference Hessian to precondition DFT's steps, 5 runs (95 atoms): 1.9 to 2.2 min each on 4 vCPUs (AMD EPYC), summing to 10 min.", "r²SCAN+U single point, 13 runs (95 atoms, 1 k-point, spin-polarised, charged cell): 2.1 to 8.0 min each on 16 vCPUs (AMD EPYC), summing to 39 min.", "r²SCAN+U single point, 29 runs (95 atoms, 1 k-point, spin-polarised, charged cell): 29 s to 1.9 min each on 16 vCPUs (AMD EPYC), summing to 20 min.", "Together these used 20 vCPU-hours."]}}